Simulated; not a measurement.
{"formula": "ZnGaSnSb3", "space_group": "Imm2", "property": "effective masses", "method": {"name": "HSE06 with spin–orbit coupling and without phonons, as the bare bands' conductivity masses, averaged over each edge's carriers at 300 K", "program": "dft"}, "notes": ["Coordinates of k are in the reciprocal axes of the conventional cell."], "caution": "Some of these results are doubtful; see the notes after them.", "structure": {"cell": {"a": 4.409, "b": 4.431, "c": 18.606}, "sites": [["Zn", "2a", 0, 0, 0], ["Ga", "2a", 0, 0, 0.3469], ["Sn", "2a", 0, 0, 0.6698], ["Sb", "2b", 0, 0.5, 0.265], ["Sb", "2b", 0, 0.5, 0.5769], ["Sb", "2b", 0, 0.5, 0.9253]], "relaxed_in": "r²SCAN+rVV10", "starting_structure": "a calculated one, made by putting other elements into a structure from the Materials Project or the Crystallography Open Database and relaxing it with the learned potential PET-OMat"}, "values": {"electron_mass_mₑ": 0.047, "electron_mass_in_the_lightest_direction_mₑ": 0.038, "electron_mass_in_the_heaviest_direction_mₑ": 0.064, "electron_density_of_states_mass_mₑ": 0.036, "effective_density_of_conduction_states_at_300_K_per_cm3": 1.7e+17, "hole_mass_mₑ": 0.17, "hole_mass_in_the_lightest_direction_mₑ": 0.1, "hole_mass_in_the_heaviest_direction_mₑ": 0.28, "hole_density_of_states_mass_mₑ": 0.13, "effective_density_of_valence_states_at_300_K_per_cm3": 1.1e+18}, "ground_state": {"method": "r²SCAN+rVV10", "program": "dft", "energy_above_hull_meV_per_atom": 32, "magnetic_order": "none"}, "notes_on_the_results": {"notes": ["Electrons at 300 K, from the DFT code's levels in HSE06, with spin–orbit coupling. The sums are on a k-mesh of 416,000 points, which is filled where there are carriers. HSE06's levels were found at 1,747 distinct points, and give a gap of 0.11 eV. Of the electrons, 62% lie in one valley at Γ, 23% in two valleys near k = (0.37, 0, 1), 0.11 eV further from the gap and 14% in two valleys near k = (0, 0.36, 1), 0.11 eV further from the gap.", "Over all their valleys, the conductivity mass is 0.038 mₑ along b, 0.046 along a and 0.064 along c, with a harmonic mean of 0.047. The density-of-states mass is 0.036 mₑ, and so the complexity factor is 0.7, which is that mass over the conductivity mass's harmonic mean in all three directions, both unrounded, to the power 3/2. Among the calculated states within 0.1 eV of the edge and the valleys within 0.2 eV, the next band lies at least 0.71 eV higher at the same wavevector.", "HSE06 can misplace one valley against another by 0.1 eV. The assured values, the least that are left with any one moved that far, though none beyond 0.2 eV is moved towards the edge, are 0.027 mₑ for the density-of-states mass and 0.7 for the complexity factor. With such a move either way, of the farther valleys too, or with none, the conductivity mass is estimated at 0.027 to 0.12 mₑ in whichever direction is then lightest, and 0.045 to 0.20 in the heaviest.", "The least direct gap is only 0.11 eV. Light masses often go nearly as that gap, and then share HSE06's error in it. Their mean at 300 K can be well above the mass at the edge itself.", "These values aren't quite converged: between two k-meshes the masses differ by up to 6%, and the complexity factors by up to 9%.", "Holes at 300 K, from the DFT code's levels in HSE06, with spin–orbit coupling. The sums are on a k-mesh of 145,152 points, which is filled where there are carriers. HSE06's levels were found at 279 distinct points, and give a gap of 0.12 eV. The holes lie in one valley at Γ.", "Over all their valleys, the conductivity mass is 0.10 mₑ along b, 0.26 along a and 0.28 along c, with a harmonic mean of 0.17. The density-of-states mass is 0.13 mₑ, and so the complexity factor is 0.6, which is that mass over the conductivity mass's harmonic mean in all three directions, both unrounded, to the power 3/2. Among the calculated states within 0.1 eV of the edge, the next band lies at least 0.12 eV lower at the same wavevector.", "The edge itself lies off its valley's centre, 0.01 eV nearer the gap, where the first two levels part. The distance to the next band is taken from their mean.", "The least direct gap is only 0.12 eV. Light masses often go nearly as that gap, and then share HSE06's error in it. Their mean at 300 K can be well above the mass at the edge itself.", "These values aren't quite converged: between two k-meshes the masses differ by up to 12%, and the complexity factors by up to 12%.", "The remaining notes are on the crystal's structure and ground state.", "The ground state's bands, in r²SCAN+rVV10, touch or overlap only slightly, and that functional can close a real gap."], "on_the_method": {"known_error": "We have no test on so narrow a gap, and in our tests on 15 crystals without moments and with gaps over 1 eV, HSE06's electron masses were typically 10% from the measured ones, while holes' are less sure."}}, "run_times": {"this_property": ["HSE06 single point with band energies, 3 runs (6 atoms, 72 k-points): from 37 s (bands at 3 k-points) to 85 s (bands at 4 k-points) on 16 vCPUs, summing to 2.7 min.", "r²SCAN single point with band energies, 2 runs (6 atoms, 64 k-points, bands at 53 k-points): 10 to 11 s each on 4 vCPUs (AMD EPYC).", "HSE06+SOC single point with band energies, 120 runs (6 atoms, 64 k-points): from 3.3 min (bands at 1 k-point) to 37 min (bands at 19 k-points) on 16 vCPUs, summing to 30 h.", "Together these used 478 vCPU-hours."]}}